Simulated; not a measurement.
{"formula": "Sn2OF2", "space_group": "C2/m", "property": "Seebeck coefficient against doping and temperature", "of": {"carriers": "electrons"}, "method": {"name": "Boltzmann equation at a constant relaxation time, on HSE06's bands with spin–orbit coupling, as our own script fitted them to its levels and r²SCAN's", "program": "The DFT code and BoltzTraP2 26.3.1"}, "notes": ["BoltzTraP2 interpolated the bands from 425 k-points that symmetry leaves distinct, and misses further points near the edges by about 1 meV.", "Each mass is that of one parabolic band with as many electrons and the same conductivity or Seebeck coefficient.", "The values without an axis are for grains of all orientations side by side. In so low a symmetry the axes are the conductivity's principal ones, which are found anew at each doping and temperature.", "While one sign of carrier conducts, the coefficient depends on how the relaxation time changes with energy, and not on its length. The second set of values has scattering in proportion to the density of states, which in doped crystals missed measurements by more, nearly always falling short, and sometimes had the wrong sign.", "Doping only moves the Fermi level in the static crystal's bands, which is crude at 10²¹ per cm³. Phonon drag and polarons are left out, and whether the crystal can be so doped or so heated isn't calculated.", "The remaining notes are on the crystal's structure and ground state.", "The gap in r²SCAN+rVV10 is typically 20 to 30% too narrow, by our tests."], "caution": "Some of these results are doubtful; see the notes after them.", "values": {"net_doping_per_cm3": [1e+18, 1e+19, 1e+20, 1e+21], "seebeck_coefficient_microvolt_per_K": {"300 K": [-475, -280, -118, -55], "600 K": [-600, -403, -225, -99], "900 K": [-680, -482, -292, -133]}, "seebeck_coefficient_with_scattering_by_density_of_states_microvolt_per_K": {"300 K": [-427, -232, -56, -22], "600 K": [-508, -311, -124, -35], "900 K": [-572, -374, -184, -55]}, "seebeck_coefficient_by_axis_microvolt_per_K": {"best conducting": {"300 K": [-470, -274, -111, -53], "600 K": [-588, -391, -213, -95], "900 K": [-668, -470, -282, -127]}, "second": {"300 K": [-475, -281, -125, -54], "600 K": [-610, -414, -237, -100], "900 K": [-690, -493, -302, -137]}, "third": {"300 K": [-493, -298, -132, -59], "600 K": [-620, -423, -241, -104], "900 K": [-695, -497, -305, -140]}}, "conductivity_over_relaxation_time_1e18_per_ohm_m_s": {"300 K": [0.04, 0.4, 3.9, 31], "600 K": [0.037, 0.37, 3.5, 29], "900 K": [0.032, 0.32, 3.1, 26]}, "conductivity_over_relaxation_time_by_axis_1e18_per_ohm_m_s": {"best conducting": {"300 K": [0.071, 0.71, 6.6, 44], "600 K": [0.061, 0.6, 5.6, 42], "900 K": [0.05, 0.5, 4.8, 38]}, "second": {"300 K": [0.029, 0.29, 2.9, 27], "600 K": [0.028, 0.28, 2.8, 25], "900 K": [0.026, 0.26, 2.6, 23]}, "third": {"300 K": [0.02, 0.2, 2.2, 21], "600 K": [0.021, 0.21, 2.1, 19], "900 K": [0.02, 0.2, 2.0, 18]}}, "fermi_level_above_the_conduction_band_bottom_eV": {"300 K": [-0.08, -0.02, 0.08, 0.26], "600 K": [-0.22, -0.1, 0.04, 0.24], "900 K": [-0.39, -0.21, -0.03, 0.22]}, "conductivity_mass_in_electron_masses": {"300 K": [0.71, 0.71, 0.72, 0.92], "600 K": [0.77, 0.77, 0.8, 0.98], "900 K": [0.87, 0.88, 0.9, 1.1]}, "seebeck_mass_in_electron_masses": {"300 K": [0.87, 0.86, 0.95, 1.9], "600 K": [1.1, 1.2, 1.3, 1.8], "900 K": [1.4, 1.4, 1.5, 1.7]}, "highest_power_factor_over_relaxation_time_1e10_W_per_m_K2_s": {"300 K": 11, "600 K": 29, "900 K": 47}, "doping_at_that_power_factor_per_cm3": {"300 K": 6e+20, "600 K": 7e+20, "900 K": 8e+20}, "seebeck_coefficient_at_that_power_factor_microvolt_per_K": {"300 K": -74, "600 K": -119, "900 K": -145}, "with_a_coefficient_of_at_least_100_microvolt_per_K": {"highest_power_factor_over_relaxation_time_1e10_W_per_m_K2_s": {"300 K": 6.9}, "doping_at_that_power_factor_per_cm3": {"300 K": 2e+20}, "seebeck_coefficient_at_that_power_factor_microvolt_per_K": {"300 K": -100}}, "gap_of_these_bands_eV": 3.11}, "structure": {"cell": {"a": 9.216, "b": 7.872, "c": 5.013, "beta": 97.35}, "sites": [["Sn", "4g", 0, 0.2083, 0], ["Sn", "4i", 0.288, 0, 0.4861], ["O", "4i", 0.1071, 0, 0.1987], ["F", "8j", 0.1768, 0.1816, 0.7046]], "relaxed_in": "r²SCAN+rVV10", "starting_structure": "a measured one from the Crystallography Open Database"}, "ground_state": {"method": "r²SCAN+rVV10", "program": "dft", "energy_above_hull_meV_per_atom": 12, "magnetic_order": "none"}, "notes_on_the_results": {"notes": ["The bands are r²SCAN's, corrected by a fit to HSE06's own levels at 42 k-points. Near the edges the fit misses a point that is left out of it by about 2 meV, on average.", "The bands have a gap of 3.11 eV, against a gap of 2.64 eV in r²SCAN with spin–orbit coupling.", "Within 0.3 eV of their bottom, the conduction bands have minima at Γ (one valley) and at a point near k = (0, 0.7, 0.5) (2 valleys, 0.15 eV higher). Here k is in the reciprocal axes of the conventional cell. Valleys with a barrier of under 15 meV between them count as one.", "The highest power factor is sought among the dopings of 10¹⁷ to 10²¹ per cm³ that give the coefficient the carriers' own sign, and leave the Fermi level within 0.5 eV of the gap. At 300 K its coefficient is under 100 μV/K in size, so the carriers' own conduction of heat would leave a poor thermoelectric.", "The remaining notes are on the crystal's structure and ground state.", "Learned potentials relaxed some other structures of this formula and put them higher, and DFT didn't calculate them, so one may still be lower."], "on_the_method": {"known_error": "In our only tests with gaps over 1 eV in r²SCAN, on three oxides and TiCoSb, whose gaps reach 2.2 eV, it fell short of all 14 measured coefficients, typically by a third."}}, "run_times": {"this_property": ["r²SCAN single point, 2 runs (10 atoms): 6 s (54 k-points) and 13 s (224 k-points) on 4 vCPUs (AMD EPYC).", "r²SCAN single point with band energies, 3 runs (10 atoms, 54 k-points): from 7 s (bands at 9 k-points) to 16 s (bands at 113 k-points) on 4 vCPUs (AMD EPYC), summing to 31 s.", "r²SCAN+SOC single point with band energies, 7 runs (10 atoms, 54 k-points): from 8 s (bands at 4 k-points) to 25 s (bands at 118 k-points) on 16 vCPUs (AMD EPYC), summing to 2.1 min.", "Gaussian-process model of a hybrid's correction to the bands, 3 runs: 1 s each on 4 vCPUs (AMD EPYC), summing to 3 s.", "HSE06+SOC single point with band energies, 2 runs (10 atoms, 30 k-points, light settings): 87 s (bands at 12 k-points) and 99 s (bands at 18 k-points) on 16 vCPUs (AMD EPYC).", "BoltzTraP2, band interpolation and Boltzmann transport (10 atoms, 6 bands, 425 irreducible k-points): 6 s on 4 vCPUs (AMD EPYC).", "BoltzTraP2, band interpolation and search for valleys (10 atoms, 6 bands, 425 irreducible k-points): 4 s on 4 vCPUs (AMD EPYC).", "Together these used 88 vCPU-minutes."]}}